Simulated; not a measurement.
{"what": "The passage of one Zn atom through monolayer 1H-MoTe₂ with two Te vacancies, one in each face and as close as they can be.", "series": ["Metals through monolayer 1H-MoTe₂ with two Te vacancies, one in each face and as close as they can be (the metal changes)", "Zn through openings in monolayer 1H-MoTe₂ (the opening changes)", "Zn through sheets with two chalcogen vacancies, one in each face and as close as they can be (the sheet changes)"], "method": "Plane-wave PAW DFT in our DFT code, with a smooth cutoff about 450 eV, Gaussian smearing of 0.01 eV, a dipole correction and a search for lower electronic states at each minimum and top. Structures, and every value that names no other method, are from r²SCAN+rVV10 on Γ alone, at its own lattice constant. The values of HSE06+rVV10, rev-vdW-DF2, RPBE are single points at those structures, and not their own minima or saddles. HSE06's rVV10 has our DFT code's own fitted damping. RPBE has no dispersion. Each value under energies includes the change that r²SCAN+rVV10 gave on a Γ-centred 3×3 k-mesh. The periodic cell is neutral, with one guest, and the sheet free-standing, with no substrate, metal film or field. Energies are static, with no zero-point or thermal terms, and with collinear spin and no spin–orbit coupling.", "search": "The learned potential PET-MAD-S 1.6 proposed the structures: it dropped the atom on up to ten spots of each face (or of one, where they're alike) and put it at 16 random places in the sheet, all within 2.6 Å of the defect's middle, and relaxed 14 ways through, of which 3 had their minima relaxed in DFT. The minima and tops given here were then relaxed in r²SCAN+rVV10, with every atom free and the cell fixed, the tops by a climbing elastic band. The atom was also dropped into the widest channel in r²SCAN+rVV10 itself. The path is the lowest over all those hops, which may be joined through copies by symmetry. Hops that looked far lower than the highest weren't climbed. No search was made for a path on which one of the sheet's atoms goes on in the guest's place, so a lower route may exist.", "lab_check": "The barriers are unchecked, as we found no measured one for a metal's passage through a known opening. Against related measurements, mostly on supported sheets or bulk crystals, r²SCAN+rVV10 missed two of our marks. Taking a top under the free atom's energy plus 0.3 eV as passable, it gave 4 of 5 reported outcomes (3 of them inferred with DFT's help), but not the only one that was blocked, Au at bilayer silica. For K on graphene it gave a binding 46% (0.46 eV) stronger, and a height just over 7% lower, than those on graphite, against marks of 25% and 7%. It met our marks on 6 bond lengths in graphene's holes (1.2% off on average; 4 are EXAFS fits of N-doped carbon powders) and on adatoms' sites and magnetism (5 of 6 right, but not Co's site).", "known_errors": "The search can miss a lower path or minimum. A second one, with other random starts and twice the effort, moved 5 of 58 random cases' barriers by over 0.1 eV: one down by 0.4 eV (53%), and four up by 8 to 14%. Another learned potential led DFT to a barrier over 0.1 eV lower in 2 of 27 (by 4 to 5%), and to such a deeper minimum in 1 of 28 (by 7% of its binding). Cells about twice as large moved 10 barriers by 0.05 eV on average (1.5% of their mean, but 45% of the smallest), and their binding energies by up to 7%, though the cases that depend most on the k-mesh weren't among them. In 4 cases VASP, on the same structures, differed by up to 0.02 eV in the barrier (at most 8%) and up to 0.13 eV in the binding energy (29% of that one).", "definitions": "A minimum counts if the guest has pulled none of the sheet's atoms from its place and lies within 3.4 Å of the defect's axis, or else only where no other was found. A landing is the lowest such one that an atom dropped from that side relaxed into, which can lie within the sheet, or at which the proposed paths stopped at over 2.3 Å from the middle on that side, if the way from there has the same top. A barrier is the path's top over that landing, so it leaves out the energy to get away again afterwards. The binding energy is the free atom's and the empty sheet's, less that of the deepest minimum that counts, which needn't lie on the path. A height is over the sheet's middle plane, as that lies about the atom. The solid metal is hcp Zn.", "doubts": ["Some of these results are doubtful; see the notes after them."], "empty_sheet": {"cell": "Mo21Te40", "unstrained_lattice_constant_A": 3.54, "faces_are_alike": true, "widest_straight_channel_radius_to_the_nuclei_A": 1.87, "cell_moment_muB": {"r²SCAN+rVV10": 0.0, "HSE06+rVV10": 0.0, "rev-vdW-DF2": 0.0, "RPBE": 0.0}, "highest_filled_and_lowest_empty_level_from_the_upper_vacuum_eV": {"r²SCAN+rVV10": [-5.1, -4.03], "HSE06+rVV10": [-5.35, -3.89]}, "about": "This is the lowest form that was found from starts near the plain cut. One whose atoms have hopped to other sites could be lower.", "largest_move_as_the_opening_relaxed_A": 0.45}, "free_atom_moment_muB": {"r²SCAN+rVV10": 0.0, "HSE06+rVV10": 0.0, "rev-vdW-DF2": 0.0, "RPBE": 0.0}, "outcome": "A trap lies on the path, out of which the atom has to climb about 0.8 eV in r²SCAN+rVV10, more than the barrier from above. In r²SCAN+rVV10 the cell's moment is 0 μB at the upper landing and 2 at the top, so the barrier assumes that the spin changes freely on the way. In r²SCAN+rVV10 the opening holds the atom 0.9 eV more tightly than the perfect sheet does, so getting away costs more than passing. In its deepest minimum the guest has taken the site of one Mo, which it has pushed 2.1 Å away. That minimum still counts, as that atom keeps at least half of its bonds.", "energies": {"barrier_from_above_eV": {"r²SCAN+rVV10": 0.52, "HSE06+rVV10": 0.4, "rev-vdW-DF2": 0.66, "RPBE": 0.66}, "binding_energy_eV": {"r²SCAN+rVV10": 1.11, "HSE06+rVV10": 1.72, "rev-vdW-DF2": 0.51, "RPBE": -0.06}, "top_over_the_free_atom_eV": {"r²SCAN+rVV10": -0.36, "HSE06+rVV10": -0.66, "rev-vdW-DF2": 0.21, "RPBE": 0.73}, "top_over_the_deepest_minimum_eV": {"r²SCAN+rVV10": 0.75, "HSE06+rVV10": 1.06, "rev-vdW-DF2": 0.72, "RPBE": 0.67}, "deepest_minimum_over_the_solid_metal_eV": {"r²SCAN+rVV10": 0.58}, "top_over_the_solid_metal_eV": {"r²SCAN+rVV10": 1.33}, "deepest_minimum_over_an_adatom_on_the_perfect_sheet_eV": {"r²SCAN+rVV10": -0.9, "HSE06+rVV10": -1.46, "rev-vdW-DF2": -0.36, "RPBE": -0.07}, "top_over_an_adatom_on_the_perfect_sheet_eV": {"r²SCAN+rVV10": -0.15, "HSE06+rVV10": -0.4, "rev-vdW-DF2": 0.35, "RPBE": 0.6}}, "agreement": {"barrier_from_above": "The 4 functionals span 0.26 eV (50% of r²SCAN+rVV10's value), and agree on the sign.", "binding_energy": "The 4 functionals span 1.78 eV (160% of r²SCAN+rVV10's value), and differ in sign.", "top_over_the_free_atom": "The 4 functionals span 1.39 eV (386% of r²SCAN+rVV10's value), and differ in sign."}, "landing_from_above": {"height_A": 1.83, "nearest_neighbours_A": {"Mo": [2.56, 2.6, 2.6]}, "guest_hirshfeld_moment_muB": 0.0, "guest_bader_charge_e": 0.18, "sheet_bonds_opened": ["Mo–Mo from 2.76 to 3.32 Å", "Mo–Mo from 2.76 to 3.33 Å"], "largest_move_of_a_sheet_atom_A": 0.35, "cell_moment_muB": {"r²SCAN+rVV10": 0.0, "HSE06+rVV10": 0.0, "rev-vdW-DF2": 0.0, "RPBE": 0.0}, "highest_filled_and_lowest_empty_level_from_the_upper_vacuum_eV": {"r²SCAN+rVV10": [-4.79, -4.22], "HSE06+rVV10": [-5.05, -4.08]}}, "deepest_minimum": {"height_A": 0.04, "nearest_neighbours_A": {"Mo": [2.66, 2.69, 2.69]}, "guest_hirshfeld_moment_muB": 0.0, "guest_bader_charge_e": 0.13, "sheet_bonds_opened": ["Mo–Mo from 2.76 to 5.19 Å", "Mo–Mo from 2.76 to 5.19 Å"], "sheet_bonds_made": ["Mo–Mo from 3.86 to 2.61 Å", "Mo–Mo from 3.86 to 2.62 Å", "Mo–Te from 4.87 to 2.88 Å", "Mo–Te from 4.87 to 2.88 Å"], "largest_move_of_a_sheet_atom_A": 2.07, "cell_moment_muB": {"r²SCAN+rVV10": 0.0, "HSE06+rVV10": 0.0, "rev-vdW-DF2": 0.0, "RPBE": 0.0}, "highest_filled_and_lowest_empty_level_from_the_upper_vacuum_eV": {"r²SCAN+rVV10": [-4.96, -4.55], "HSE06+rVV10": [-5.3, -4.58]}}, "top_of_the_path": {"height_A": -0.91, "nearest_neighbours_A": {"Mo": [2.56, 2.62, 2.63]}, "guest_hirshfeld_moment_muB": 0.07, "guest_bader_charge_e": 0.07, "sheet_bonds_opened": ["Mo–Mo from 2.76 to 4.65 Å", "Mo–Mo from 2.76 to 4.67 Å"], "sheet_bonds_made": ["Mo–Mo from 3.86 to 2.81 Å", "Mo–Mo from 3.86 to 2.82 Å"], "largest_move_of_a_sheet_atom_A": 1.56, "cell_moment_muB": {"r²SCAN+rVV10": 2.0, "HSE06+rVV10": 2.0, "rev-vdW-DF2": 0.0, "RPBE": 2.0}, "highest_filled_and_lowest_empty_level_from_the_upper_vacuum_eV": {"r²SCAN+rVV10": [-4.89, -4.46], "HSE06+rVV10": [-5.18, -4.49]}, "energy_of_bending_the_sheet_alone_eV": 2.32}, "path": {"about": "From above to below, in r²SCAN+rVV10, without the finer mesh. Energies count from the landing from above, and the images' include the smearing's entropy.", "steps": [{"minimum_eV": 0.0, "height_A": 1.83, "nearest_neighbours_A": {"Mo": [2.56, 2.6, 2.6]}}, {"hop": "climbed", "top_eV": 0.4, "images_height_A": [1.83, 1.39, 0.93, 0.67, -0.43, -0.91, -1.46, -1.83], "images_eV": [0.0, 0.2, 0.4, -0.36, -0.43, 0.4, 0.15, 0.0], "images_cell_moment_muB": [0.0, 0.0, 2.0, 0.0, 0.0, 2.0, 0.0, 0.0], "its_dips_relaxed": [{"minimum_eV": -0.44, "height_A": -0.1, "nearest_neighbours_A": {"Mo": [2.66, 2.68, 2.69]}}]}, {"minimum_eV": 0.0, "height_A": -1.83, "nearest_neighbours_A": {"Mo": [2.56, 2.6, 2.6]}}], "crosses_this_far_from_the_axis_A": 1.0}, "structures": {"about": "Cartesian positions in Å, from r²SCAN+rVV10, of the guest and of 24 of the sheet's atoms about its way.", "cell": [[15.928, 3.065, 0.0], [-10.619, 12.261, 0.0], [0.0, 0.0, 18.0]], "empty": ["Mo -1.38 0.81 0.00", "Mo -3.51 4.02 0.00", "Te -1.70 2.90 1.77", "Te -1.70 2.90 -1.77", "Mo 3.48 -2.01 0.00", "Mo 1.39 0.79 0.00", "Te 3.36 0.02 1.77", "Te 3.36 0.02 -1.77", "Mo 0.00 4.02 0.00", "Te 1.70 2.88 1.77", "Te 1.70 2.88 -1.77", "Mo 5.24 1.03 0.00", "Mo 3.51 4.01 0.00", "Mo -1.73 -5.05 0.00", "Mo -3.48 -2.01 0.00", "Te -1.66 -2.92 1.77", "Te -1.66 -2.92 -1.77", "Mo -5.23 1.04 0.00", "Te -3.35 0.03 1.77", "Te -3.35 0.03 -1.77", "Mo 1.72 -5.05 0.00", "Mo -0.01 -1.60 0.00", "Te 1.65 -2.91 1.77", "Te 1.65 -2.91 -1.77"], "landing_from_above": ["Zn 0.17 0.10 1.84", "Mo -1.62 0.62 0.03", "Mo -3.48 4.01 0.00", "Te -1.68 2.85 1.74", "Te -1.65 2.83 -1.73", "Mo 3.53 -1.97 0.01", "Mo 1.68 0.97 -0.03", "Te 3.49 0.05 1.79", "Te 3.50 0.02 -1.80", "Mo 0.07 4.04 0.01", "Te 1.80 3.00 1.79", "Te 1.78 3.02 -1.80", "Mo 5.30 1.05 -0.01", "Mo 3.57 4.07 -0.02", "Mo -1.78 -5.06 0.00", "Mo -3.56 -2.05 0.02", "Te -1.80 -3.01 1.84", "Te -1.77 -2.99 -1.80", "Mo -5.26 1.00 0.00", "Te -3.50 -0.05 1.84", "Te -3.46 -0.03 -1.80", "Mo 1.73 -5.01 0.00", "Mo -0.28 -1.72 0.04", "Te 1.63 -2.88 1.74", "Te 1.61 -2.84 -1.72"], "deepest_minimum": ["Zn -0.88 0.49 0.04", "Mo -3.18 1.82 0.00", "Mo -3.39 4.42 0.00", "Te -1.68 3.16 1.81", "Te -1.68 3.15 -1.81", "Mo 3.62 -2.10 0.00", "Mo 1.81 0.40 0.00", "Te 3.55 -0.13 1.90", "Te 3.55 -0.13 -1.89", "Mo 0.02 4.28 0.00", "Te 1.63 2.73 1.69", "Te 1.62 2.73 -1.68", "Mo 5.25 0.97 0.00", "Mo 3.45 3.98 0.00", "Mo -1.67 -4.98 0.00", "Mo -3.70 -2.13 0.00", "Te -1.55 -2.76 1.68", "Te -1.54 -2.76 -1.68", "Mo -5.56 0.73 0.00", "Te -3.62 -0.11 1.83", "Te -3.62 -0.11 -1.83", "Mo 1.82 -5.08 0.00", "Mo 0.56 -1.77 0.00", "Te 1.88 -3.05 1.89", "Te 1.88 -3.05 -1.89"], "top_of_the_path": ["Zn 0.69 0.37 -0.91", "Mo -1.79 0.47 -0.04", "Mo -3.47 3.97 -0.01", "Te -1.65 2.72 1.69", "Te -1.65 2.76 -1.72", "Mo 3.50 -1.93 0.02", "Mo 2.72 1.59 0.07", "Te 3.63 -0.07 1.98", "Te 3.62 -0.05 -1.92", "Mo 0.10 4.01 0.03", "Te 1.77 3.21 1.99", "Te 1.80 3.21 -1.92", "Mo 5.41 0.77 0.01", "Mo 3.40 4.32 0.01", "Mo -1.81 -5.03 0.00", "Mo -3.59 -2.08 -0.03", "Te -1.87 -3.00 1.87", "Te -1.87 -3.03 -1.90", "Mo -5.29 0.96 -0.01", "Te -3.55 -0.11 1.86", "Te -3.58 -0.09 -1.89", "Mo 1.74 -4.98 0.00", "Mo -0.49 -1.80 -0.04", "Te 1.53 -2.79 1.69", "Te 1.56 -2.82 -1.73"]}, "notes_on_the_results": {"doubts": ["The highest band stopped early, with forces of up to 0.08 eV/Å, though its top had settled.", "The finer k-mesh moved r²SCAN+rVV10's barrier from 0.40 to 0.52 eV, so it probably depends on the cell's size too."]}, "run_times": ["relaxation with r²SCAN+rVV10 in our DFT code (3 atoms): 9 s on 8 vCPUs (AMD EPYC).", "starting structures, relaxed by the learned potential PET-MAD-S 1.6 (61 atoms): 36 s on 4 vCPUs (AMD EPYC).", "r²SCAN+rVV10 relaxations in our DFT code, with searches for lower electronic states, 19 runs (61 to 62 atoms): 117 to 570 s each on 16 vCPUs (AMD EPYC, Intel Xeon).", "a search for resting places and paths, by the learned potential PET-MAD-S 1.6 (62 atoms): 512 s on 8 vCPUs (AMD EPYC).", "r²SCAN+rVV10 climbing elastic band in our DFT code, with a search for lower electronic states at its top, 5 runs (62 atoms): 2,003 to 7,958 s each on 16 vCPUs (AMD EPYC, Intel Xeon).", "single points in our DFT code, with searches for lower electronic states, by r²SCAN+rVV10, rev-vdW-DF2, RPBE, 5 runs (1 to 62 atoms): 27 to 3,082 s each on 16 vCPUs (AMD EPYC, AMD EPYC 9755, Intel Xeon).", "HSE06+rVV10 single point in our DFT code, started from r²SCAN+rVV10's, with searches for lower electronic states, 3 runs (62 atoms): 59 to 137 s each on one H100.", "single points in our DFT code, with searches for lower electronic states, by r²SCAN+rVV10 (61 atoms): 987 s on 16 vCPUs (AMD EPYC).", "HSE06+rVV10 single point in our DFT code, started from r²SCAN+rVV10's, with searches for lower electronic states, 2 runs (1 to 61 atoms): 12 to 58 s each on one H200.", "r²SCAN+rVV10 relaxation of the solid metal in our DFT code (2 atoms): 20 s on 8 vCPUs (AMD EPYC)."]}